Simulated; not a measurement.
{"formula": "Tb2Rh3Sn5", "space_group": "Cmc2_1", "property": "surface energy and work function", "of": {"face": "(1 0 0)", "termination": "Tb2Rh3Sn5, with Tb2Rh3Sn5 at 2.21 Å beneath it as cut"}, "method": {"name": "r²SCAN on a slab", "program": "our DFT code", "known_error": "In our r²SCAN tests, work functions were 0.2 eV too low on average and up to 0.7 (37 faces of 16 crystals), and five elements' mean surface energies within 21% of measurement; compounds' are untested."}, "notes": ["The surface stress is rough: in our test on one face of a metal, it went from 0.8 to 1.9 N/m with the mesh and the thickness.", "The cut breaks 12.6 Tb–Sn (3.14 to 3.35 Å), 10.5 Rh–Sn (2.61 to 2.86 Å), 8.4 Tb–Rh (3.06 to 3.56 Å) and 4.2 Sn–Sn (3.18 to 3.29 Å) bonds per nm², for the two new faces together.", "The slab is bare and stoichiometric. A learned potential (PET-OMat) chose its cut and starting positions, from which r²SCAN relaxed it. A reconstruction may have been missed, and no other thickness was tried.", "The values leave out spin–orbit coupling.", "The remaining notes are on the crystal's structure and ground state.", "Tb is calculated as trivalent, with its 4f electrons held in the core, so their moment and levels are left out. Its PAW file is pslibrary's, regenerated with an added f projector that was set by agreement with VASP.", "The ground state's values with spin–orbit coupling are our DFT code's without it, plus the changes that VASP finds in r²SCAN, since our DFT code can't add it with our PAW files that hold 4f electrons in the core."], "structure": {"cell": {"a": 4.414, "b": 26.386, "c": 7.22}, "sites": [["Tb", "4a", 0, 0.0246, 0], ["Tb", "4a", 0, 0.3282, 0.0212], ["Rh", "4a", 0, 0.1064, 0.7457], ["Rh", "4a", 0, 0.2776, 0.529], ["Rh", "4a", 0, 0.4494, 0.7778], ["Sn", "4a", 0, 0.0962, 0.3754], ["Sn", "4a", 0, 0.2053, 0.8145], ["Sn", "4a", 0, 0.2101, 0.2417], ["Sn", "4a", 0, 0.3799, 0.4931], ["Sn", "4a", 0, 0.4525, 0.1615]], "relaxed_in": "r²SCAN", "starting_structure": "a calculated one from the Materials Project", "slab": {"atoms": 100, "thickness_A": 11.0, "surface_cell": {"a": 7.22, "b": 26.39, "gamma": 90.0}}}, "values": {"surface_energy_J_per_m2": 1.2, "work_function_eV": 4.26, "tensile_surface_stress_averaged_over_directions_N_per_m": 2.1, "outer_atoms_move_out_from_slab_middle_A": {"Tb": {"least": -0.18, "greatest": -0.06}, "Rh": {"least": -0.52, "greatest": -0.13}, "Sn": {"least": -0.04, "greatest": 0.32}}}, "ground_state": {"method": "r²SCAN", "program": "our DFT code", "energy_above_hull_meV_per_atom": 0, "magnetic_order_without_4f_moments": "none"}, "run_times": {"this_property": ["The learned potential PET-OMat, first guess at the structure, which DFT may not use (20 atoms): 7 s on 4 vCPUs (Intel Xeon).", "The learned potential PET-OMat, screening and relaxations of candidate slabs, 3 runs (at most 112 atoms): from 43 s (1 face) to 3.6 min (14 faces) on 16 vCPUs, summing to 5.9 min.", "Our DFT code, r²SCAN relaxation in a fixed cell, 6 runs (cell with vacuum): from 39 s (20 atoms, 45 k-points, 6 steps) to 15 min (100 atoms, 10 k-points, 11 steps) on 16 vCPUs, summing to 26 min.", "Our DFT code, r²SCAN single point, 10 runs: from 43 s (20 atoms, 104 k-points, cell with vacuum) to 8.2 min (40 atoms, 65 k-points, cell with vacuum) on 16 vCPUs, summing to 39 min.", "Together these used 19 vCPU-hours.", "These runs were for 6 cuts of its faces together."]}}